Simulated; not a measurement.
{"material": "amorphous SiO₂/largely crystalline HfO₂ with an oxide layer of 50% Ce and 50% In", "family": "dipole layers between amorphous silica and largely crystalline hafnia", "design": {"dopant": "Ce", "codopant": "In", "share": 50}, "added_cations_1e14_per_cm2": {"Ce": 3.63, "In": 3.63}, "method": "Learned potentials made this structure. NEP89 quenched the two films, and PET-MAD relaxed them, and then, with every mass set to 25 u, melted the middle of the stack at 5000 K, held it at 3200 K for 4.5 ps, cooled it to 1400 K in 9 ps and then to 100 K, and relaxed it. r²SCAN at 500 eV (PAW, Γ point, dipole correction) then relaxed it for up to 12 steps, towards 0.12 eV/Å. Atoms tagged 0 stayed where the potentials put them, and those tagged 2 moved as one body. The undoped stacks' and crystalline oxides' values were calculated beforehand in the DFT code, with the same PAW files. A threshold shift is the vacuum step of a blank, which is the same stack with a layer of HfO₂, less this stack's.", "check_against_measurements": "This method missed its check: for six elements, differences between mean shifts were 0.32 V off, where 0.25 was allowed and predicting no change gives 0.44. That supports a large change's direction, and not its size. The other quantities are unchecked. No measured shift was compared for Ce. No measured shift was compared for In.", "limits": "There is no silicon channel, gate metal or fixed charge, and the layer was put at the interface by hand. The potentials have no explicit long-range electrostatics. PET-MAD's energies favour large dipoles more than r²SCAN's do, so it probably exaggerates differences between layers. The slab's free faces can set its gap. The melt's height is fixed by an assumed volume for each oxide, which the added thickness mostly repeats.", "note": "This is one small glass. Its step scatters from glass to glass by 0.6 to 1.2 V, depending on the layer, so only the mean of many is a prediction. A state's shares are as the DFT code divides it among the atoms, and another division would give other shares.", "zero_of_the_shifts": "The blank only adds HfO₂ to HfO₂, which should shift nothing, yet its vacuum step lies 0.26 ± 0.05 V from that of the stack with no layer, for an unknown cause. So the zero of these shifts is unsure by about that much, and those from the blank were mostly more negative than the measured ones.", "threshold_shift_of_all_cells_V": {"mean": -0.339, "standard_error": 0.061, "cells": 121, "mean_from_the_stack_with_no_layer": -0.083}, "r2SCAN": {"vacuum_step_hafnia_less_silica_eV": -1.337, "slab_gap_eV": 1.178, "highest_filled_state_shares": {"O": 0.92, "Si": 0.0, "Hf": 0.03, "Ce": 0.04, "In": 0.01}, "lowest_empty_state_shares": {"O": 0.04, "Si": 0.0, "Hf": 0.0, "Ce": 0.96, "In": 0.0}, "threshold_shift_V": -0.124, "largest_force_left_eV_per_angstrom": 0.398, "dopants": {"Ce": {"effective_coordination_number": 4.6, "oxygen_bond_angstrom": 2.24, "share_of_its_oxygens_on_Si": 0.57, "share_of_its_oxygens_on_Hf": 0.43}, "In": {"effective_coordination_number": 5.65, "oxygen_bond_angstrom": 2.154, "share_of_its_oxygens_on_Si": 0.32, "share_of_its_oxygens_on_Hf": 0.68}}, "Si_O_Si_bridges": 39, "oxygens_on_one_Si": 18, "O_O_bonds": 0}, "structure_from_the_learned_potentials": {"cell_angstrom": [10.5, 10.5, 29.0], "elements": "O Si O O O O O O O O O O O Si Si Si O O Si Si O O O O Si Si O Si Si O Si O Si O O O O Si O Si Si O O O Si O O O O O Si O O O O O O O Si O Si O Si O O Si Si Si Si O O O Hf O O Hf Hf O O O O O O O O O O O O Hf O O O Hf O Hf O O O O O O Hf O Hf O O Hf Hf Hf O O Hf O O O Hf Hf O O O O Hf O Hf Hf O Hf O Hf O Hf O O Hf Hf O O O Hf O O O Hf O Ce O O In O O O Ce O O In O Ce O In In Ce O O O O", "tags": "0110011100010000110011011111000110010011100000101001011000011110001100111112112222211121222111121121222111221121222211221121212211222112221112121111111111111111111111", "positions_angstrom": [[9.02, 7.674, 5.968], [6.385, 5.336, 14.633], [3.569, 7.938, 10.414], [6.569, 7.898, 8.578], [5.704, 0.952, 7.62], [4.675, 9.811, 15.345], [6.585, 6.113, 13.193], [2.479, 1.685, 9.681], [7.184, 9.766, 6.031], [5.627, 4.313, 5.402], [6.888, 3.154, 7.287], [3.55, 7.27, 16.39], [9.786, 10.264, 5.928], [10.114, 6.482, 6.306], [3.222, 9.884, 6.249], [6.782, 3.162, 5.659], [9.787, 4.947, 14.618], [2.835, 8.486, 12.95], [4.653, 4.762, 6.668], [9.652, 3.538, 5.943], [5.886, 6.139, 10.388], [1.13, 6.89, 10.527], [3.261, 10.345, 7.801], [5.592, 2.588, 9.718], [5.625, 5.673, 11.919], [2.158, 7.874, 9.638], [1.737, 9.449, 9.606], [0.756, 5.067, 13.988], [9.175, 4.836, 8.565], [6.327, 1.685, 5.168], [5.993, 0.391, 6.096], [8.848, 1.279, 12.477], [4.03, 7.938, 11.974], [0.166, 2.249, 5.802], [3.303, 5.57, 6.244], [0.432, 5.41, 12.395], [5.41, 5.811, 7.634], [2.508, 6.942, 6.661], [9.136, 8.839, 13.783], [5.284, 2.614, 11.339], [7.693, 8.899, 9.286], [2.224, 7.022, 8.253], [3.272, 8.268, 6.168], [9.987, 6.098, 7.898], [8.67, 9.215, 6.459], [1.891, 0.118, 5.627], [8.336, 8.314, 10.68], [4.352, 3.371, 7.505], [0.294, 1.132, 14.126], [10.084, 5.055, 5.496], [0.534, 0.724, 6.331], [9.969, 4.686, 9.989], [1.067, 7.062, 5.949], [5.407, 8.758, 12.194], [5.702, 4.067, 11.919], [8.748, 9.251, 8.081], [8.274, 3.358, 5.087], [9.363, 3.619, 7.526], [5.638, 2.512, 8.093], [0.938, 2.114, 11.782], [10.463, 1.03, 12.533], [4.202, 6.344, 12.315], [0.75, 5.28, 10.803], [4.597, 10.316, 5.528], [0.81, 0.624, 7.96], [6.348, 6.304, 8.834], [2.243, 2.64, 10.977], [6.194, 9.988, 15.788], [2.168, 0.381, 8.85], [7.698, 5.417, 8.829], [6.337, 0.454, 17.096], [1.96, 4.204, 10.585], [8.752, 4.263, 16.155], [1.98, 8.711, 18.289], [7.291, 8.685, 20.287], [1.948, 0.72, 23.48], [0.212, 7.45, 18.544], [7.032, 5.994, 19.188], [3.697, 7.118, 23.912], [3.697, 9.925, 23.853], [7.196, 9.927, 23.86], [7.199, 1.869, 23.911], [3.698, 4.676, 23.858], [0.126, 3.385, 16.518], [9.158, 1.098, 18.69], [5.547, 8.218, 18.326], [8.938, 4.723, 21.904], [0.06, 3.666, 20.172], [8.947, 7.444, 22.097], [8.947, 0.722, 23.483], [5.446, 9.971, 21.899], [7.287, 3.981, 14.504], [3.786, 6.057, 20.087], [5.554, 9.723, 19.724], [5.524, 3.002, 18.285], [1.948, 5.97, 23.485], [8.993, 8.705, 18.082], [3.782, 3.378, 20.224], [8.937, 9.971, 21.898], [10.401, 6.302, 20.061], [7.196, 4.678, 23.866], [5.447, 4.722, 21.903], [5.449, 0.721, 23.484], [1.567, 6.337, 14.566], [5.371, 4.673, 19.666], [3.728, 8.711, 20.265], [3.698, 1.866, 23.91], [0.199, 3.307, 22.385], [1.338, 2.17, 15.53], [2.145, 10.025, 19.763], [1.945, 4.718, 21.902], [0.337, 10.044, 12.019], [3.7, 8.556, 22.382], [1.949, 2.192, 22.093], [5.448, 7.443, 22.099], [1.945, 9.967, 21.897], [3.668, 7.321, 18.506], [8.781, 9.972, 19.773], [0.196, 9.926, 23.85], [0.199, 7.118, 23.91], [4.031, 0.438, 19.165], [0.964, 8.997, 14.991], [0.198, 8.555, 22.38], [8.572, 3.681, 18.166], [7.198, 3.312, 22.387], [8.765, 4.951, 19.746], [7.199, 7.12, 23.913], [3.699, 3.307, 22.384], [1.72, 1.313, 19.121], [7.284, 1.958, 18.079], [0.2, 1.867, 23.909], [8.946, 5.972, 23.488], [5.45, 2.194, 22.098], [7.122, 8.672, 16.116], [7.406, 7.288, 17.57], [5.449, 5.971, 23.488], [8.948, 2.195, 22.096], [0.197, 4.676, 23.856], [8.11, 2.275, 16.108], [3.563, 2.264, 18.39], [4.528, 5.443, 17.84], [1.948, 7.441, 22.095], [0.188, 9.089, 20.135], [7.197, 8.561, 22.384], [9.237, 6.171, 17.654], [9.571, 10.019, 15.642], [6.971, 0.649, 19.684], [7.183, 5.894, 15.994], [1.919, 4.928, 19.825], [7.182, 3.662, 20.317], [6.129, 1.545, 12.215], [3.109, 2.095, 16.393], [7.287, 9.775, 12.018], [4.841, 5.035, 14.946], [1.801, 6.25, 18.09], [0.173, 2.5, 18.438], [3.685, 2.501, 11.691], [3.114, 5.159, 16.21], [6.979, 10.209, 9.961], [3.032, 8.685, 15.057], [7.387, 2.06, 13.898], [0.444, 8.153, 12.983], [7.118, 0.107, 14.531], [2.168, 3.722, 18.134], [0.385, 0.679, 16.646], [1.702, 3.776, 14.302]]}, "structure_after_r2SCAN": {"cell_angstrom": [10.5, 10.5, 29.0], "elements": "O Si O O O O O O O O O O O Si Si Si O O Si Si O O O O Si Si O Si Si O Si O Si O O O O Si O Si Si O O O Si O O O O O Si O O O O O O O Si O Si O Si O O Si Si Si Si O O O Hf O O Hf Hf O O O O O O O O O O O O Hf O O O Hf O Hf O O O O O O Hf O Hf O O Hf Hf Hf O O Hf O O O Hf Hf O O O O Hf O Hf Hf O Hf O Hf O Hf O O Hf Hf O O O Hf O O O Hf O Ce O O In O O O Ce O O In O Ce O In In Ce O O O O", "tags": "0110011100010000110011011111000110010011100000101001011000011110001100111112112222211121222111121121222111221121222211221121212211222112221112121111111111111111111111", "positions_angstrom": [[9.02, 7.674, 5.968], [6.711, 5.1, 14.307], [3.581, 7.846, 10.369], [6.569, 7.898, 8.578], [5.704, 0.952, 7.62], [4.534, 9.409, 15.386], [6.699, 6.092, 13.007], [2.503, 1.72, 9.611], [7.184, 9.766, 6.031], [5.627, 4.313, 5.402], [6.888, 3.154, 7.287], [3.941, 6.824, 15.945], [9.786, 10.264, 5.928], [10.114, 6.482, 6.306], [3.222, 9.884, 6.249], [6.782, 3.162, 5.659], [10.135, 5.241, 14.714], [2.676, 8.481, 12.803], [4.653, 4.762, 6.668], [9.652, 3.538, 5.943], [5.811, 6.155, 10.342], [1.082, 6.927, 10.46], [3.261, 10.345, 7.801], [5.554, 2.565, 9.706], [5.6, 5.675, 11.856], [2.174, 7.876, 9.612], [1.789, 9.454, 9.623], [0.965, 5.098, 13.856], [9.175, 4.836, 8.565], [6.327, 1.685, 5.168], [5.993, 0.391, 6.096], [8.796, 1.31, 12.516], [3.964, 7.936, 11.947], [0.166, 2.249, 5.802], [3.303, 5.57, 6.244], [0.453, 5.477, 12.334], [5.41, 5.811, 7.634], [2.508, 6.942, 6.661], [9.051, 8.988, 13.508], [5.21, 2.613, 11.308], [7.705, 8.876, 9.284], [2.224, 7.022, 8.253], [3.272, 8.268, 6.168], [9.987, 6.098, 7.898], [8.67, 9.215, 6.459], [1.891, 0.118, 5.627], [8.319, 8.256, 10.671], [4.352, 3.371, 7.505], [0.579, 0.724, 13.718], [10.084, 5.055, 5.496], [0.534, 0.724, 6.331], [9.96, 4.689, 9.988], [1.067, 7.062, 5.949], [5.31, 8.784, 12.166], [5.636, 4.075, 11.823], [8.748, 9.251, 8.081], [8.274, 3.358, 5.087], [9.363, 3.619, 7.526], [5.638, 2.512, 8.093], [0.819, 2.151, 11.566], [10.366, 1.002, 12.262], [4.221, 6.364, 12.362], [0.751, 5.31, 10.746], [4.597, 10.316, 5.528], [0.81, 0.624, 7.96], [6.348, 6.304, 8.834], [2.199, 2.676, 10.888], [6.096, 9.638, 15.639], [2.168, 0.381, 8.85], [7.698, 5.417, 8.829], [6.345, -0.075, 17.104], [1.972, 4.256, 10.512], [8.981, 4.103, 15.85], [2.169, 8.337, 17.645], [7.521, 8.249, 19.571], [2.118, 0.252, 22.897], [0.427, 7.029, 18.007], [7.192, 5.554, 18.788], [3.867, 6.65, 23.328], [3.867, 9.457, 23.269], [7.366, 9.459, 23.277], [7.369, 1.401, 23.327], [3.868, 4.208, 23.274], [0.095, 2.875, 15.878], [9.279, 0.529, 17.848], [5.697, 7.794, 17.872], [9.108, 4.255, 21.321], [0.226, 3.194, 19.647], [9.117, 6.976, 21.513], [9.117, 0.254, 22.899], [5.616, 9.503, 21.316], [7.84, 3.941, 14.024], [3.929, 5.635, 19.605], [5.755, 9.46, 19.066], [5.598, 2.606, 17.78], [2.118, 5.502, 22.901], [9.253, 8.329, 17.476], [3.873, 2.968, 19.643], [9.107, 9.503, 21.315], [10.68, 5.873, 19.557], [7.366, 4.21, 23.282], [5.617, 4.254, 21.32], [5.619, 0.253, 22.901], [2.076, 6.137, 14.37], [5.521, 4.271, 19.148], [3.916, 8.324, 19.678], [3.868, 1.398, 23.327], [0.369, 2.839, 21.801], [1.584, 1.905, 15.006], [2.321, 9.604, 19.2], [2.115, 4.25, 21.319], [0.013, 10.079, 11.483], [3.87, 8.088, 21.798], [2.119, 1.724, 21.51], [5.618, 6.975, 21.516], [2.115, 9.499, 21.314], [3.851, 6.902, 18.024], [8.974, 9.572, 19.225], [0.366, 9.458, 23.267], [0.369, 6.65, 23.327], [4.136, 0.086, 18.692], [0.732, 8.547, 14.838], [0.368, 8.087, 21.797], [8.879, 3.255, 17.771], [7.368, 2.844, 21.804], [8.996, 4.598, 19.252], [7.369, 6.652, 23.33], [3.869, 2.839, 21.801], [1.839, 0.907, 18.677], [7.401, 1.716, 17.867], [0.37, 1.399, 23.326], [9.116, 5.504, 22.904], [5.62, 1.726, 21.515], [7.168, 8.39, 15.78], [7.528, 7.025, 17.254], [5.619, 5.503, 22.905], [9.118, 1.727, 21.513], [0.367, 4.208, 23.272], [7.914, 2.08, 15.846], [3.668, 1.866, 17.849], [4.739, 5.028, 17.399], [2.118, 6.973, 21.512], [0.376, 8.625, 19.557], [7.367, 8.093, 21.801], [9.37, 5.736, 17.342], [9.646, 9.887, 15.56], [7.282, 0.301, 19.416], [7.329, 5.651, 15.727], [2.069, 4.483, 19.258], [7.342, 3.106, 19.684], [6.035, 1.536, 12.181], [3.412, 1.948, 15.789], [7.214, 9.777, 12.009], [5.285, 4.409, 14.544], [2.006, 5.851, 17.556], [0.313, 2.046, 17.872], [3.606, 2.506, 11.67], [3.474, 4.737, 15.669], [7.0, 10.195, 9.943], [2.851, 8.236, 14.965], [7.218, 1.96, 13.886], [0.245, 8.305, 12.601], [6.807, -0.045, 14.385], [2.188, 3.271, 17.534], [0.848, 0.382, 16.217], [1.756, 3.668, 13.963]]}, "run_times": ["melt and quench of 2 cells with the learned potential PET-MAD, 64 runs (166 atoms): 2,064 to 6,425 s each on 4 vCPUs (AMD EPYC, Intel Xeon).", "r²SCAN relaxation, 127 runs (166 atoms): 439 to 4,465 s each on 16 vCPUs (AMD EPYC, Intel Xeon).", "HSE06 single point, 4 runs (166 atoms): 802 to 1,595 s each on 16 vCPUs (AMD EPYC, Intel Xeon).", "r²SCAN relaxation, with no result as it passed its time limit: 21,604 s on 16 vCPUs (AMD EPYC)."]}